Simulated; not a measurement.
{"formula": "GeTa(PO4)3", "space_group": "R3c", "property": "Pockels effect", "method": {"name": "r²SCAN perturbation theory for χ⁽²⁾, the Raman tensors, the Born charges and the vibrations at Γ, in a clamped cell at 0 K and at low optical frequency", "program": "The DFT code, with our own scripts for combining those by Veithen, Gonze and Ghosez's formula", "known_error": "In our tests of χ⁽²⁾, from which the electrons' part follows, on 17 crystals with gaps over 1.5 eV in r²SCAN, a main entry was typically 15% from the one measured with infrared light and at worst 3 times it, in NaNO₂, and small entries were far rougher."}, "notes": ["The electrons' response keeps r²SCAN's own gap, which is about 4.4 eV on its k-mesh, though a mesh can miss the band edges. The electrons' part of r doesn't rest on the vibrations, and is given for its own best directions.", "The values leave out spin–orbit coupling.", "The remaining notes are on the crystal's structure and ground state.", "In a wide-gap oxide of Ti, V, Nb, Ta, Mo or W, the gap in r²SCAN is typically 0 to 15% below the measured edge of absorption, by our tests.", "With spin–orbit coupling a gap in r²SCAN is usually too narrow, so it needn't be nearer the real one than the gap without."], "structure": {"cell": {"a": 8.468, "c": 21.716}, "sites": [["Ge", "6a", 0, 0, -0.0006], ["Ta", "6a", 0, 0, 0.2163], ["P", "18b", 0.0222, 0.2925, 0.104], ["O", "18b", 0.0166, 0.2038, 0.7625], ["O", "18b", 0.0516, 0.2049, 0.0472], ["O", "18b", 0.1608, 0.4727, 0.8279], ["O", "18b", 0.1923, 0.4747, 0.1133]], "relaxed_in": "r²SCAN", "starting_structure": "a calculated one from the Materials Project"}, "values": {"largest_r_pm_per_V": null, "largest_n3r_pm_per_V": null, "largest_n3r_over_the_permittivity_along_the_field_pm_per_V": null, "largest_electrons_part_pm_per_V": 0.99, "refractive_indices_for_light_polarised": {"across c": 1.726, "along c": 1.694}}, "ground_state": {"method": "r²SCAN", "program": "dft", "energy_above_hull_meV_per_atom": 0, "magnetic_order": "none"}, "notes_on_the_results": {"notes": ["No r is given. A vibration at Γ is imaginary, at 42i cm⁻¹, so in r²SCAN the crystal would distort, unless zero-point motion or heat holds it. The ions' response is given only at a minimum. That vibration's kinetic energy is 96% O. Moving the atoms along the vibration at 42i cm⁻¹ would lower the space group to R3."]}, "run_times": {"this_property": ["r²SCAN DFPT Raman tensors and χ⁽²⁾ with their ground state (34 atoms, 2×2×2 k-mesh, 3×3×3 k-mesh for the density and further k-points of its own for the field's response): 98 s on 16 vCPUs (Intel Xeon).", "r²SCAN DFPT Γ-point phonons, permittivity and Born charges with their ground state (34 atoms, 3×3×3 k-mesh, further k-points of its own for the field's response): 1.8 min on 16 vCPUs (Intel Xeon).", "Together these used 54 vCPU-minutes."]}}